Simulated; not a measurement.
{"material": "amorphous SiO₂/largely crystalline HfO₂ with an oxide layer of 75% Ta and 25% In", "family": "dipole layers between amorphous silica and largely crystalline hafnia", "design": {"dopant": "In", "codopant": "Ta", "share": 75}, "added_cations_1e14_per_cm2": {"In": 1.81, "Ta": 5.44}, "method": "Learned potentials made this structure. NEP89 quenched the two films, and PET-MAD relaxed them, and then, with every mass set to 25 u, melted the middle of the stack at 5000 K, held it at 3200 K for 4.5 ps, cooled it to 1400 K in 9 ps and then to 100 K, and relaxed it. r²SCAN at 500 eV (PAW, Γ point, dipole correction) then relaxed it for up to 12 steps, towards 0.12 eV/Å. Atoms tagged 0 stayed where the potentials put them, and those tagged 2 moved as one body. The undoped stacks' and crystalline oxides' values were calculated beforehand in the DFT code, with the same PAW files. A threshold shift is the vacuum step of a blank, which is the same stack with a layer of HfO₂, less this stack's.", "check_against_measurements": "This method missed its check: for six elements, differences between mean shifts were 0.32 V off, where 0.25 was allowed and predicting no change gives 0.44. That supports a large change's direction, and not its size. The other quantities are unchecked. No measured shift was compared for In.", "limits": "There is no silicon channel, gate metal or fixed charge, and the layer was put at the interface by hand. The potentials have no explicit long-range electrostatics. PET-MAD's energies favour large dipoles more than r²SCAN's do, so it probably exaggerates differences between layers. The slab's free faces can set its gap. The melt's height is fixed by an assumed volume for each oxide, which the added thickness mostly repeats.", "note": "This is one small glass. Its step scatters from glass to glass by 0.6 to 1.2 V, depending on the layer, so only the mean of many is a prediction. A state's shares are as the DFT code divides it among the atoms, and another division would give other shares.", "zero_of_the_shifts": "The blank only adds HfO₂ to HfO₂, which should shift nothing, yet its vacuum step lies 0.26 ± 0.05 V from that of the stack with no layer, for an unknown cause. So the zero of these shifts is unsure by about that much, and those from the blank were mostly more negative than the measured ones. This layer's mean shift is negative from the blank and positive from the stack with no layer, so the calculation doesn't show which way it moves a threshold.", "threshold_shift_of_all_cells_V": {"mean": -0.148, "standard_error": 0.063, "cells": 125, "mean_from_the_stack_with_no_layer": 0.108}, "r2SCAN": {"vacuum_step_hafnia_less_silica_eV": -1.203, "slab_gap_eV": 3.915, "highest_filled_state_shares": {"O": 0.94, "Si": 0.0, "Hf": 0.03, "Ta": 0.0, "In": 0.03}, "lowest_empty_state_shares": {"O": 0.44, "Si": 0.0, "Hf": 0.17, "Ta": 0.2, "In": 0.19}, "threshold_shift_V": -0.389, "largest_force_left_eV_per_angstrom": 0.046, "dopants": {"In": {"effective_coordination_number": 4.74, "oxygen_bond_angstrom": 2.085, "share_of_its_oxygens_on_Si": 0.0, "share_of_its_oxygens_on_Hf": 1.0}, "Ta": {"effective_coordination_number": 5.03, "oxygen_bond_angstrom": 1.938, "share_of_its_oxygens_on_Si": 0.17, "share_of_its_oxygens_on_Hf": 0.62}}, "Si_O_Si_bridges": 45, "oxygens_on_one_Si": 6, "O_O_bonds": 0}, "structure_from_the_learned_potentials": {"cell_angstrom": [10.5, 10.5, 30.0], "elements": "O O O Si O O Si O O Si Si Si O O Si Si O Si O Si O Si Si Si O O Si O Si O O O Si Si O O Si O O Si O O Si O O O O O O O O O O Si O Si Si O O Si O O O O O O O O Si O O O O O O O Hf Hf Hf Hf Hf Hf O Hf O Hf O O O O Hf O Hf O O O Hf O O Hf O O O O O O Hf Hf O O O O Hf Hf O O O O O O O O O O Hf O O O O O Hf Hf Hf Hf O Hf O Hf O O O O O Hf O O Ta O O Ta In O In O Ta Ta O O Ta O O O Ta O O O O O O O", "tags": "10010000100000111011110111110010001010000100001011110011000110000111010121122221211111121222112222112211111121212121211121222121221122221212122111111111111111111111111111", "positions_angstrom": [[9.842, 1.38, 13.791], [1.394, 6.51, 7.661], [8.62, 4.161, 5.403], [0.567, 6.704, 11.295], [8.257, 10.079, 8.943], [5.277, 7.773, 5.875], [3.845, 8.242, 6.443], [9.301, 0.424, 6.842], [5.169, 8.473, 10.271], [4.896, 7.31, 9.154], [1.675, 0.043, 9.029], [8.517, 4.153, 8.531], [9.757, 8.275, 7.575], [2.667, 0.768, 7.992], [8.161, 10.13, 10.544], [6.536, 1.891, 11.369], [5.359, 2.306, 12.361], [6.628, 7.547, 6.729], [4.384, 6.019, 10.012], [3.33, 0.933, 11.278], [2.033, 6.052, 11.183], [7.701, 8.537, 12.825], [4.367, 3.67, 6.446], [4.825, 8.717, 11.848], [9.382, 0.492, 11.219], [10.048, 5.633, 11.877], [8.974, 4.498, 11.551], [0.467, 7.866, 12.431], [2.022, 5.938, 6.278], [6.277, 7.185, 8.296], [8.137, 8.659, 11.255], [3.202, 4.806, 6.312], [3.911, 0.792, 6.981], [8.727, 9.536, 7.492], [4.08, 1.796, 10.106], [3.847, 7.892, 8.047], [9.322, 1.735, 12.271], [3.892, 2.138, 6.023], [4.679, 3.568, 8.035], [0.535, 7.675, 8.381], [0.061, 2.708, 6.572], [7.758, 2.109, 12.375], [7.195, 4.681, 6.074], [7.486, 8.92, 6.661], [1.434, 8.998, 8.625], [0.747, 5.16, 5.561], [8.156, 7.188, 13.639], [3.81, 9.864, 6.2], [0.071, 7.17, 9.837], [6.417, 2.69, 9.929], [6.108, 8.73, 12.868], [2.87, 2.053, 12.38], [7.202, 4.192, 7.611], [10.064, 4.243, 6.223], [4.011, 7.35, 12.264], [3.611, 5.971, 11.478], [5.148, 2.332, 8.964], [7.341, 6.294, 6.012], [0.371, 0.977, 8.828], [4.036, 3.073, 12.937], [2.083, 0.187, 10.571], [2.702, 7.331, 5.689], [9.688, 4.899, 7.674], [8.979, 2.593, 8.648], [5.714, 4.137, 5.596], [1.047, 9.06, 14.799], [3.924, 4.59, 12.296], [8.416, 4.721, 10.029], [9.943, 1.676, 7.696], [4.116, 10.173, 11.978], [5.21, 1.019, 7.977], [6.73, 0.336, 10.915], [9.923, 0.966, 24.597], [6.46, 8.434, 16.476], [0.595, 9.526, 18.603], [1.174, 3.359, 22.581], [2.926, 4.776, 23.062], [1.174, 2.114, 24.169], [8.18, 7.358, 24.172], [8.316, 3.637, 16.881], [6.426, 4.777, 23.061], [7.883, 3.141, 20.527], [6.139, 1.889, 20.321], [7.206, 5.378, 14.39], [4.167, 7.305, 17.616], [4.542, 8.76, 20.373], [6.391, 4.408, 20.958], [8.185, 8.608, 22.589], [7.33, 0.727, 14.964], [1.176, 5.887, 22.782], [9.927, 10.022, 23.075], [1.177, 8.608, 22.589], [1.131, 8.774, 20.467], [9.853, 4.306, 20.889], [9.93, 8.655, 24.551], [2.925, 8.657, 24.545], [8.175, 2.111, 24.167], [2.924, 3.409, 24.537], [7.744, 7.237, 19.215], [3.614, 6.017, 19.211], [9.924, 3.407, 24.542], [4.675, 0.638, 22.778], [8.193, 9.682, 18.528], [10.031, 7.47, 20.6], [6.466, 9.643, 20.833], [10.158, 4.095, 16.461], [8.335, 8.748, 20.439], [8.098, 7.649, 17.225], [4.677, 5.891, 22.774], [9.836, 6.539, 17.754], [6.423, 3.408, 24.533], [2.88, 9.821, 20.987], [2.923, 10.025, 23.071], [5.713, 1.869, 15.468], [2.93, 6.214, 24.59], [6.083, 1.877, 17.418], [8.177, 0.635, 22.783], [9.909, 10.004, 20.897], [1.496, 4.956, 18.596], [2.9, 2.32, 19.964], [2.925, 0.968, 24.593], [4.836, 0.103, 15.518], [1.173, 0.636, 22.784], [4.673, 3.364, 22.578], [6.425, 10.026, 23.07], [8.127, 4.165, 18.79], [6.427, 6.214, 24.589], [2.922, 9.907, 17.105], [8.181, 3.359, 22.581], [8.178, 5.888, 22.778], [9.882, 0.725, 18.433], [6.56, 0.584, 18.874], [4.674, 2.114, 24.163], [4.678, 7.361, 24.168], [9.926, 6.212, 24.594], [9.927, 4.774, 23.066], [7.812, 5.807, 16.28], [1.177, 7.359, 24.173], [7.144, 3.495, 15.239], [6.428, 8.656, 24.542], [5.048, 6.903, 20.19], [4.676, 8.613, 22.586], [6.423, 0.968, 24.591], [1.39, 3.505, 20.168], [8.758, 1.641, 16.847], [9.249, 8.834, 15.959], [1.301, 9.235, 16.756], [1.542, 7.411, 17.002], [7.766, 4.694, 12.599], [10.191, 7.946, 14.169], [9.28, 5.819, 19.606], [2.382, 5.264, 15.758], [4.605, 3.2, 20.513], [8.354, 1.444, 19.564], [4.661, 9.038, 16.538], [0.782, 5.572, 16.841], [9.894, 3.131, 11.691], [3.922, 7.851, 15.291], [9.093, 0.345, 15.215], [5.092, 9.682, 18.59], [0.191, 0.381, 16.492], [2.582, 7.629, 19.77], [4.056, 6.016, 16.108], [0.358, 2.233, 19.096], [4.279, 2.982, 14.524], [10.476, 6.393, 15.057], [4.369, 4.887, 17.641], [5.328, 5.646, 14.766], [3.034, 4.808, 20.84], [8.797, 9.508, 13.601]]}, "structure_after_r2SCAN": {"cell_angstrom": [10.5, 10.5, 30.0], "elements": "O O O Si O O Si O O Si Si Si O O Si Si O Si O Si O Si Si Si O O Si O Si O O O Si Si O O Si O O Si O O Si O O O O O O O O O O Si O Si Si O O Si O O O O O O O O Si O O O O O O O Hf Hf Hf Hf Hf Hf O Hf O Hf O O O O Hf O Hf O O O Hf O O Hf O O O O O O Hf Hf O O O O Hf Hf O O O O O O O O O O Hf O O O O O Hf Hf Hf Hf O Hf O Hf O O O O O Hf O O Ta O O Ta In O In O Ta Ta O O Ta O O O Ta O O O O O O O", "tags": "10010000100000111011110111110010001010000100001011110011000110000111010121122221211111121222112222112211111121212121211121222121221122221212122111111111111111111111111111", "positions_angstrom": [[9.931, 1.555, 13.653], [1.394, 6.51, 7.661], [8.62, 4.161, 5.403], [0.572, 6.778, 11.267], [8.257, 10.079, 8.943], [5.277, 7.773, 5.875], [3.845, 8.242, 6.443], [9.301, 0.424, 6.842], [5.17, 8.484, 10.26], [4.896, 7.31, 9.154], [1.675, 0.043, 9.029], [8.517, 4.153, 8.531], [9.757, 8.275, 7.575], [2.667, 0.768, 7.992], [8.176, 10.212, 10.525], [6.541, 1.96, 11.365], [5.39, 2.361, 12.409], [6.628, 7.547, 6.729], [4.374, 6.02, 9.977], [3.329, 0.935, 11.275], [2.023, 6.108, 11.146], [7.71, 8.688, 12.781], [4.367, 3.67, 6.446], [4.821, 8.731, 11.832], [9.399, 0.609, 11.137], [10.036, 5.762, 11.908], [8.978, 4.628, 11.509], [0.536, 8.04, 12.291], [2.022, 5.938, 6.278], [6.277, 7.185, 8.296], [8.161, 8.741, 11.219], [3.202, 4.806, 6.312], [3.911, 0.792, 6.981], [8.727, 9.536, 7.492], [4.099, 1.802, 10.122], [3.847, 7.892, 8.047], [9.366, 1.878, 12.155], [3.892, 2.138, 6.023], [4.679, 3.568, 8.035], [0.535, 7.675, 8.381], [0.061, 2.708, 6.572], [7.806, 2.263, 12.281], [7.195, 4.681, 6.074], [7.486, 8.92, 6.661], [1.434, 8.998, 8.625], [0.747, 5.16, 5.561], [8.235, 7.374, 13.588], [3.81, 9.864, 6.2], [0.033, 7.16, 9.807], [6.408, 2.728, 9.916], [6.113, 8.782, 12.838], [2.881, 2.063, 12.369], [7.202, 4.192, 7.611], [10.064, 4.243, 6.223], [4.022, 7.356, 12.236], [3.598, 6.0, 11.43], [5.148, 2.332, 8.964], [7.341, 6.294, 6.012], [0.371, 0.977, 8.828], [4.012, 3.132, 12.889], [2.084, 0.195, 10.567], [2.702, 7.331, 5.689], [9.688, 4.899, 7.674], [8.979, 2.593, 8.648], [5.714, 4.137, 5.596], [1.047, 9.409, 14.617], [3.9, 4.602, 12.188], [8.42, 4.8, 9.989], [9.943, 1.676, 7.696], [4.116, 10.183, 11.969], [5.21, 1.019, 7.977], [6.748, 0.399, 10.943], [9.906, 1.478, 24.383], [6.503, 8.752, 16.26], [0.625, 9.917, 18.416], [1.157, 3.871, 22.367], [2.909, 5.288, 22.849], [1.156, 2.626, 23.955], [8.162, 7.87, 23.958], [8.34, 3.959, 16.745], [6.409, 5.29, 22.848], [7.861, 3.586, 20.334], [6.129, 2.343, 20.11], [7.196, 5.629, 14.261], [4.207, 7.684, 17.428], [4.533, 9.247, 20.164], [6.376, 4.874, 20.734], [8.168, 9.12, 22.376], [7.391, 1.015, 14.819], [1.158, 6.399, 22.568], [9.909, 10.535, 22.861], [1.16, 9.12, 22.375], [1.148, 9.223, 20.27], [9.855, 4.763, 20.711], [9.912, 9.167, 24.338], [2.908, 9.169, 24.331], [8.158, 2.624, 23.953], [2.906, 3.921, 24.324], [7.757, 7.649, 19.028], [3.65, 6.481, 19.055], [9.907, 3.92, 24.329], [4.657, 1.15, 22.564], [8.211, 10.105, 18.351], [10.037, 7.924, 20.412], [6.465, 10.134, 20.617], [10.184, 4.419, 16.333], [8.336, 9.186, 20.233], [8.113, 7.954, 17.038], [4.66, 6.403, 22.56], [9.872, 6.906, 17.56], [6.406, 3.92, 24.319], [2.86, 10.305, 20.774], [2.906, 10.537, 22.857], [5.78, 2.17, 15.296], [2.913, 6.726, 24.377], [6.118, 2.28, 17.231], [8.16, 1.147, 22.569], [9.906, 10.471, 20.664], [1.511, 5.355, 18.436], [2.872, 2.731, 19.91], [2.908, 1.48, 24.38], [4.9, 0.411, 15.292], [1.156, 1.148, 22.57], [4.655, 3.877, 22.365], [6.407, 10.538, 22.857], [8.148, 4.59, 18.615], [6.41, 6.727, 24.376], [2.958, 10.236, 16.881], [8.164, 3.871, 22.367], [8.16, 6.4, 22.565], [9.906, 1.123, 18.294], [6.585, 1.001, 18.701], [4.656, 2.626, 23.949], [4.661, 7.873, 23.955], [9.908, 6.725, 24.381], [9.909, 5.286, 22.853], [7.818, 6.094, 16.139], [1.16, 7.872, 23.959], [7.207, 3.772, 15.08], [6.411, 9.169, 24.329], [5.067, 7.401, 20.011], [4.659, 9.125, 22.373], [6.405, 1.48, 24.377], [1.378, 3.932, 20.015], [8.788, 1.966, 16.69], [9.323, 9.144, 15.845], [1.322, 9.584, 16.582], [1.583, 7.758, 16.815], [7.739, 4.853, 12.509], [10.244, 8.231, 14.003], [9.311, 6.252, 19.421], [2.411, 5.572, 15.603], [4.598, 3.659, 20.298], [8.354, 1.887, 19.378], [4.706, 9.373, 16.329], [0.813, 5.9, 16.676], [9.931, 3.28, 11.595], [3.968, 8.162, 15.089], [9.141, 0.611, 15.105], [5.125, 10.088, 18.354], [0.235, 0.75, 16.342], [2.608, 8.104, 19.556], [4.068, 6.349, 15.957], [0.358, 2.658, 18.941], [4.232, 3.194, 14.471], [10.55, 6.7, 14.911], [4.38, 5.268, 17.531], [5.321, 5.89, 14.628], [3.029, 5.282, 20.652], [8.778, 9.72, 13.498]]}, "run_times": ["melt and quench of 2 cells with the learned potential PET-MAD, 64 runs (170 atoms): 2,376 to 5,275 s each on 4 vCPUs (AMD EPYC, Intel Xeon).", "r²SCAN relaxation, 128 runs (170 atoms): 103 to 959 s each on 16 vCPUs (AMD EPYC, Intel Xeon).", "HSE06 single point, 4 runs (170 atoms): 453 to 756 s each on 16 vCPUs (AMD EPYC, Intel Xeon)."]}